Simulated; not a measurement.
{"material": "TiIr on α-Ga₂O₃(11-20)", "family": "contacts to zinc oxide and gallium oxide", "design": {"semiconductor": "alpha-Ga2O3", "face": "(11-20)", "contact": "TiIr"}, "name": "TiIr on α-Ga₂O₃(11-20)", "semiconductor": "alpha-Ga2O3", "semiconductor_face": "(11-20)", "contact": "TiIr", "contact_structure": "relaxed from COD 1523519", "contact_space_group": "P4/mmm", "spin": "none, so any magnetic order is left out", "terminating_element": null, "segregated_element": null, "method": "Periodic cells of alternating semiconductor and contact, each with two interfaces and its own orientation of the contact, which takes the strain. The learned potential PET-MAD chose each cell's endings and arrangement. Our DFT code then relaxed all but the semiconductor's middle in r²SCAN (PAW, 480 eV). A barrier joins r²SCAN's Fermi level to the bulk's HSE06 band edges through the electrostatic potential in that middle, with spin–orbit coupling in the valence edge. It and the interface energy are means of the cell's two interfaces. The interface energy is against the bulk semiconductor and the strained contact, whose strain energy is the learned potential's, at the chemical potentials given, which are in the middle of any range that is left free, and against the pure element for any added atoms. That with no reservoir has each cell at the potentials that favour it least, of those that the two crystals allow. A relaxation has settled once its forces are under 0.12 eV/Å and the next step promises under 0.03 eV, or once they are under 0.35 eV/Å and two steps have gained under 0.03 eV.", "check_against_measurements": {"summary": "This method failed its comparison with measurements on such contacts. Against published electron barriers of 28 contacts on ZnO and β-Ga₂O₃, it was 0.57 eV off (root mean square), and 0.28 eV too low on average. The difference between two contacts was 0.75 eV off, which is worse than the 0.25 eV of predicting none, as it makes barriers vary with the metal far more than measured ones do. Compounds and interface energies are unchecked. That comparison came before the search was made to favour stoichiometric faces, and a rerun of most of its cases was still worse than predicting none. The calculated gaps of ZnO and β-Ga₂O₃ are only 2.50 and 4.19 eV, against a measured 3.35 (as quoted in Allen's thesis, University of Canterbury, 2008) and 4.88 (as quoted by Mock et al., Physical Review B 96, 245205, 2017), so hole barriers are probably too low. So these values are this method's, and aren't known to be a real contact's.", "properties": {}}, "notes": ["every interface is clean and at 0 K; the search lets the outer 3 to 4 Å of each crystal mix, which for a reactive metal can take up most or all of the contact, as that may be only 11 Å thick", "the search is short and can miss the lowest arrangement, and the barriers have no image lowering or band bending", "the k-mesh is shifted to leave out the zone's centre, so states at a band's very edge aren't sampled; a negative barrier means that the Fermi level lies in the band, and its size is rough", "VASP supplied the band edges' small steps from the k-mesh to the true extrema, and the spin–orbit shift", "in choosing the cells, any more or less O than a stoichiometric face has was priced at whichever end of the semiconductor's range of chemical potentials favours it least"], "caution": "Some of these results are doubtful; see the notes after them.", "electron_barrier_eV": 0.64, "hole_barrier_eV": 3.98, "hse06_band_gap_eV": 4.62, "interface_energy_J_per_m2": -3.3, "interface_energy_with_no_reservoir_J_per_m2": 0.72, "values_are": "means over the cells", "cells_without_a_result": 0, "barrier_standard_error_eV": 0.59, "barrier_standard_error_is": "from the difference between a cell's two interfaces", "chemical_potentials_against_the_elements_eV": {"Ga": -2.59, "O": -1.72, "Ti": -0.94, "Ir": -0.94}, "cells": [{"contact_face": "(101)", "contact_strains_percent": [-1.4, -1.6], "area_angstrom2": 38.7, "formula": "Ga32Ir12O56Ti18", "electron_barrier_eV": 0.64, "hole_barrier_eV": 3.98, "interface_energy_J_per_m2": -3.3, "rough_electron_barriers_at_the_semiconductors_upper_and_lower_faces_from_the_field_in_its_middle_eV": [0.05, 1.23], "k_mesh": [6, 4, 1], "largest_force_eV_per_angstrom": 0.058, "relaxation_settled": true, "thickest_mixed_layer_angstrom": 0.9, "contact_atoms": 30, "contact_atoms_over_3.6_angstrom_from_the_semiconductors": 12, "structure_from_the_learned_potential": {"lattice_angstrom": [[5.325, 0.0, 0.0], [0.659, 7.264, 0.0], [-1.548, 2.293, 34.071]], "species": ["Ir", "Ti", "Ti", "Ir", "Ir", "Ti", "O", "Ti", "Ti", "Ti", "O", "O", "O", "O", "O", "O", "Ga", "Ga", "Ga", "Ga", "O", "O", "O", "O", "O", "O", "Ga", "Ga", "Ga", "Ga", "O", "O", "O", "O", "O", "O", "Ga", "Ga", "Ga", "Ga", "O", "O", "O", "O", "O", "O", "Ga", "Ga", "Ga", "Ga", "O", "O", "O", "O", "O", "O", "Ga", "Ga", "Ga", "Ga", "O", "O", "O", "O", "O", "O", "Ga", "Ga", "Ga", "Ga", "O", "O", "O", "O", "O", "O", "Ga", "Ga", "Ga", "Ga", "O", "O", "O", "O", "O", "O", "Ga", "Ga", "Ga", "Ga", "O", "O", "O", "O", "O", "O", "Ti", "Ti", "Ti", "O", "Ir", "Ir", "Ti", "Ti", "Ti", "Ir", "Ti", "Ti", "Ti", "Ir", "Ir", "Ir", "Ti", "Ti", "Ti", "Ir", "Ir", "Ir"], "cartesian_positions_angstrom": [[4.347, 2.963, -13.908], [3.207, 0.526, -13.698], [5.373, 5.379, -13.632], [2.744, 5.405, -13.823], [0.516, 0.533, -13.793], [1.671, 2.961, -13.556], [1.915, 2.896, -11.698], [3.915, 2.428, -11.404], [1.441, 0.873, -11.308], [2.303, 4.771, -11.156], [3.922, 4.186, -10.574], [2.346, 6.513, -10.442], [5.319, 1.675, -10.384], [2.755, 1.664, -9.807], [1.258, 4.272, -9.575], [5.172, 6.478, -9.406], [4.63, 4.747, -8.794], [4.208, 0.939, -8.758], [1.342, 2.562, -8.704], [1.612, 6.23, -8.623], [4.762, 2.924, -8.093], [0.878, 0.765, -7.974], [3.14, 5.442, -7.792], [0.506, 5.391, -7.178], [2.149, 2.919, -7.022], [3.538, 0.706, -7.002], [4.049, 2.582, -6.284], [4.353, 6.196, -6.229], [1.985, 4.659, -6.206], [1.654, 1.056, -6.207], [3.872, 4.336, -5.502], [2.456, 6.542, -5.493], [5.493, 1.826, -5.285], [2.83, 1.82, -4.74], [1.205, 4.339, -4.497], [5.117, 6.552, -4.511], [1.357, 2.582, -3.738], [4.298, 1.05, -3.738], [4.627, 4.682, -3.738], [1.687, 6.214, -3.738], [0.873, 0.713, -2.982], [4.781, 2.919, -2.982], [3.157, 5.448, -2.76], [5.819, 5.448, -2.225], [3.536, 0.713, -2.003], [2.119, 2.919, -2.003], [4.349, 6.214, -1.246], [1.965, 4.682, -1.246], [1.635, 1.05, -1.246], [4.019, 2.582, -1.246], [3.865, 4.345, -0.489], [2.449, 6.551, -0.489], [5.49, 1.816, -0.267], [2.827, 1.816, 0.267], [1.203, 4.345, 0.489], [5.111, 6.551, 0.489], [1.357, 2.582, 1.246], [4.298, 1.05, 1.246], [4.627, 4.682, 1.246], [1.687, 6.214, 1.246], [0.873, 0.713, 2.003], [4.781, 2.919, 2.003], [3.157, 5.448, 2.225], [0.494, 5.448, 2.76], [3.536, 0.713, 2.982], [2.119, 2.919, 2.982], [4.349, 6.214, 3.738], [1.965, 4.682, 3.738], [1.635, 1.05, 3.738], [4.019, 2.582, 3.738], [3.862, 4.336, 4.524], [2.453, 6.551, 4.526], [5.493, 1.827, 4.75], [2.825, 1.822, 5.277], [1.214, 4.352, 5.514], [5.1, 6.532, 5.515], [4.313, 1.066, 6.194], [1.688, 6.185, 6.232], [4.632, 4.648, 6.23], [1.378, 2.594, 6.252], [0.864, 0.685, 6.991], [4.804, 2.918, 7.053], [3.181, 5.421, 7.278], [0.527, 5.444, 7.812], [3.537, 0.749, 7.946], [2.112, 2.906, 8.026], [4.371, 6.275, 8.615], [1.558, 1.033, 8.683], [3.996, 2.498, 8.764], [1.992, 4.717, 8.818], [2.52, 6.577, 9.537], [3.786, 4.174, 9.662], [5.44, 1.745, 9.78], [2.664, 1.654, 10.299], [1.085, 4.186, 10.413], [4.979, 6.507, 10.442], [1.18, 2.481, 11.16], [4.748, 4.788, 11.196], [3.395, 7.223, 11.288], [2.968, 5.39, 12.144], [1.927, 1.289, 13.549], [0.3, 3.715, 13.572], [1.485, 6.115, 13.38], [2.96, 3.75, 13.419], [4.588, 1.336, 13.479], [4.238, 6.202, 13.728], [4.983, 4.959, 15.92], [1.185, 2.542, 15.88], [2.748, 0.157, 15.918], [2.252, 4.942, 15.609], [3.803, 2.532, 15.631], [0.065, 0.103, 15.621], [3.481, 3.995, 17.998], [5.04, 1.588, 18.018], [1.898, 6.436, 18.004], [0.858, 4.033, 18.189], [2.43, 1.602, 18.203], [4.624, 6.468, 18.194]]}, "structure_relaxed_in_r2scan": {"lattice_angstrom": [[5.325, 0.0, 0.0], [0.659, 7.264, 0.0], [-1.54, 2.271, 33.947]], "species": ["Ir", "Ti", "Ti", "Ir", "Ir", "Ti", "O", "Ti", "Ti", "Ti", "O", "O", "O", "O", "O", "O", "Ga", "Ga", "Ga", "Ga", "O", "O", "O", "O", "O", "O", "Ga", "Ga", "Ga", "Ga", "O", "O", "O", "O", "O", "O", "Ga", "Ga", "Ga", "Ga", "O", "O", "O", "O", "O", "O", "Ga", "Ga", "Ga", "Ga", "O", "O", "O", "O", "O", "O", "Ga", "Ga", "Ga", "Ga", "O", "O", "O", "O", "O", "O", "Ga", "Ga", "Ga", "Ga", "O", "O", "O", "O", "O", "O", "Ga", "Ga", "Ga", "Ga", "O", "O", "O", "O", "O", "O", "Ga", "Ga", "Ga", "Ga", "O", "O", "O", "O", "O", "O", "Ti", "Ti", "Ti", "O", "Ir", "Ir", "Ti", "Ti", "Ti", "Ir", "Ti", "Ti", "Ti", "Ir", "Ir", "Ir", "Ti", "Ti", "Ti", "Ir", "Ir", "Ir"], "cartesian_positions_angstrom": [[4.336, 2.984, -13.85], [3.22, 0.543, -13.616], [5.351, 5.375, -13.596], [2.716, 5.407, -13.769], [0.534, 0.562, -13.746], [1.637, 2.966, -13.523], [1.884, 2.944, -11.661], [3.914, 2.4, -11.372], [1.469, 0.882, -11.293], [2.324, 4.781, -11.146], [3.928, 4.2, -10.541], [2.311, 6.516, -10.406], [5.345, 1.706, -10.311], [2.755, 1.675, -9.767], [1.248, 4.298, -9.513], [5.149, 6.49, -9.353], [4.635, 4.742, -8.799], [4.214, 0.955, -8.745], [1.332, 2.56, -8.711], [1.606, 6.221, -8.617], [4.758, 2.932, -8.048], [0.88, 0.756, -7.943], [3.146, 5.441, -7.751], [0.512, 5.402, -7.134], [2.138, 2.912, -6.993], [3.541, 0.715, -6.967], [4.048, 2.584, -6.278], [4.354, 6.198, -6.231], [1.989, 4.658, -6.206], [1.654, 1.058, -6.209], [3.868, 4.331, -5.474], [2.465, 6.551, -5.464], [5.491, 1.826, -5.254], [2.827, 1.818, -4.708], [1.209, 4.342, -4.474], [5.114, 6.547, -4.485], [1.357, 2.582, -3.738], [4.298, 1.05, -3.738], [4.627, 4.682, -3.738], [1.687, 6.214, -3.738], [0.873, 0.713, -2.982], [4.781, 2.919, -2.982], [3.157, 5.448, -2.76], [5.819, 5.448, -2.225], [3.536, 0.713, -2.003], [2.119, 2.919, -2.003], [4.349, 6.214, -1.246], [1.965, 4.682, -1.246], [1.635, 1.05, -1.246], [4.019, 2.582, -1.246], [3.865, 4.345, -0.489], [2.449, 6.551, -0.489], [5.49, 1.816, -0.267], [2.827, 1.816, 0.267], [1.203, 4.345, 0.489], [5.111, 6.551, 0.489], [1.357, 2.582, 1.246], [4.298, 1.05, 1.246], [4.627, 4.682, 1.246], [1.687, 6.214, 1.246], [0.873, 0.713, 2.003], [4.781, 2.919, 2.003], [3.157, 5.448, 2.225], [0.494, 5.448, 2.76], [3.536, 0.713, 2.982], [2.119, 2.919, 2.982], [4.349, 6.214, 3.738], [1.965, 4.682, 3.738], [1.635, 1.05, 3.738], [4.019, 2.582, 3.738], [3.865, 4.34, 4.503], [2.451, 6.548, 4.503], [5.491, 1.825, 4.722], [2.823, 1.822, 5.249], [1.212, 4.347, 5.486], [5.108, 6.541, 5.483], [4.31, 1.066, 6.197], [1.689, 6.188, 6.231], [4.632, 4.649, 6.234], [1.373, 2.593, 6.249], [0.87, 0.694, 6.963], [4.791, 2.908, 7.018], [3.181, 5.436, 7.235], [0.523, 5.443, 7.761], [3.539, 0.739, 7.917], [2.106, 2.91, 7.986], [4.376, 6.269, 8.621], [1.539, 1.045, 8.685], [3.977, 2.482, 8.774], [1.989, 4.714, 8.802], [2.491, 6.57, 9.495], [3.782, 4.201, 9.586], [5.442, 1.774, 9.764], [2.665, 1.649, 10.242], [1.088, 4.213, 10.374], [4.984, 6.536, 10.4], [1.192, 2.526, 11.154], [4.72, 4.794, 11.189], [3.345, 7.175, 11.244], [2.954, 5.362, 12.09], [1.922, 1.271, 13.47], [0.31, 3.649, 13.477], [1.494, 6.076, 13.334], [2.975, 3.725, 13.365], [4.59, 1.3, 13.432], [4.252, 6.176, 13.622], [4.973, 4.932, 15.847], [1.202, 2.516, 15.843], [2.754, 0.107, 15.857], [2.24, 4.904, 15.523], [3.804, 2.492, 15.561], [0.074, 0.077, 15.556], [3.5, 4.003, 17.924], [5.046, 1.589, 17.931], [1.915, 6.431, 17.928], [0.874, 4.029, 18.138], [2.433, 1.612, 18.162], [4.638, 6.463, 18.126]]}}], "notes_on_the_results": {"notes": ["in cell 1 one or more of the contact's atoms have at least four O neighbours, as in their oxide, which the mixed layer's thickness can miss; the barrier is that of this reacted interface", "in cell 1 the two interfaces together hold much more O than the semiconductor's formula gives, as the search could add and remove atoms; a real contact with less O to draw on could have another barrier", "at electron barriers under 0.27 eV the Fermi level is inside r²SCAN's own conduction band, whose electrons may hold the barrier up", "a negative interface energy may mean that the two crystals gain by reacting, or may come from where a free chemical potential was put in its range. The barrier is that of the arrangements found, and another search could give a different one", "the search could add or remove atoms at the chemical potentials given, as if from a reservoir, and the interface energy includes what that gained; had the two crystals been their only source, with pure elements left over, the same cells would give 0.72 J/m², or less if those elements reacted in turn"]}, "run_times": ["structure search with the learned potential PET-MAD (118 atoms): 955 s on 16 vCPUs (AMD EPYC).", "r²SCAN relaxation in our DFT code (118 atoms): 391 s on 16 vCPUs (Intel Xeon).", "r²SCAN single point in our DFT code (118 atoms): 275 s on 16 vCPUs (AMD EPYC)."]}